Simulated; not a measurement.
{"formula": "NaCrSnS4", "space_group": "Pm", "property": "relaxed structure and formation energy", "method": {"name": "r²SCAN", "program": "dft", "known_error": "On compounds other than oxides and halides in our tests, it missed measured formation enthalpies by 0.06 eV per atom and volumes by 1.6% on average. Its competing phases and elements may have used any of our builds. Put on one zero, their energies agreed within 0.13 meV per atom in nine of ten, but about one magnetic run in fifty ended in another state."}, "notes": ["A learned potential took the relaxation's first steps, and DFT finished it. No distortion of lower symmetry was looked for, except any that an order of spins or orbitals brings, so the crystal may be unstable against one.", "The values with spin–orbit coupling rest on a further run, with no atom moved and the spins started along c. All the others leave it out.", "The hull is built from a list of measured and predicted phases of these elements, in the same method. Most of those were relaxed by a learned potential and then loosely by DFT, which in a few left the potential's cell as it was.", "In our tests the cohesive energies of 22 transition metals missed by 0.4 eV per atom on average, and a compound carries its elements' errors in proportion.", "A label such as S1 counts that element's sites, in the structure's order.", "Its gap is called direct or indirect in the zone of the magnetic cell, which is twice as large as the crystal's primitive cell and folds its bands.", "r²SCAN can choose the wrong magnetic order, or give one to a crystal that really has none."], "caution": "Some of these results are doubtful; see the notes after them.", "values": {"formation_energy_eV_per_atom": -0.953, "energy_above_hull_meV_per_atom": 7, "cohesive_energy_eV_per_atom": 3.76, "band_gap_eV": 1.35, "gap_is_direct": false, "least_direct_gap_eV": 1.65, "density_g_per_cm3": 3.45, "volume_Å3_per_atom": 22.13, "magnetic_order": "antiferromagnetic", "kind_of_order_is_decided_in_this_method": true, "net_moment_μB_per_formula_unit": 0.0, "formation_energy_with_spin_orbit_eV_per_atom": -0.95, "band_gap_with_spin_orbit_eV": 1.35, "dimensions_of_bonding": 3, "is_polar": true, "nearest_neighbours_Å": {"Cr–S": 2.43, "Sn–S": 2.54, "Na–S": 2.9}, "neighbours": {"Na": "6 S (4 at 2.90 and 2 at 2.99 Å) [NaS₆ trigonal prism]", "Cr": "6 S (2 at 2.43 and 4 at 2.45 Å) [CrS₆ octahedron, angles 85 to 96°]", "Sn": "6 S (1 at 2.54, 3 at 2.55 and 2 at 2.56 Å) [SnS₆ octahedron, angles 85 to 96°]", "S1 and S2": "1 Cr at 2.43 Å, 2 Sn at 2.55 to 2.56 Å and 1 Na at 2.99 Å", "S3 and S4": "2 Cr at 2.45 Å, 1 Sn at 2.54 to 2.55 Å and 2 Na at 2.90 Å"}, "shortest_distances_of_other_pairs_Å": {"Na–Cr": 3.52, "Cr–Sn": 3.58, "Na–Na": 3.63, "Cr–Cr": 3.63, "Sn–Sn": 3.63}, "lowest_mixture_of_other_formulas": [{"formula": "Na2Cr2SnS6", "space_group": "C2/m", "share_of_atoms": 0.524, "formation_energy_eV_per_atom": -1.077, "structure_is_from": "Alexandria"}, {"formula": "NaCrSn2S6", "space_group": "P-31m", "share_of_atoms": 0.476, "formation_energy_eV_per_atom": -0.829, "structure_is_from": "our own calculations"}], "energy_above_that_mixture_meV_per_atom": 6}, "structure": {"cell": {"a": 6.212, "b": 3.627, "c": 7.22, "beta": 107.78}, "sites": [["Na", "1a", 0, 0, 0], ["Cr", "1a", 0.1444, 0, 0.5112], ["Sn", "1b", 0.6436, 0.5, 0.4997], ["S", "1a", 0.5402, 0, 0.7077], ["S", "1a", 0.7563, 0, 0.2985], ["S", "1b", 0.0587, 0.5, 0.7053], ["S", "1b", 0.224, 0.5, 0.3127]], "relaxed_in": "r²SCAN", "before_relaxation": {"source": "a calculated one, made by putting other elements into a structure from the Materials Project or the Crystallography Open Database and relaxing it with the learned potential PET-OMat", "space_group": "Pm", "cell": {"a": 6.258, "b": 3.642, "c": 7.228, "beta": 107.01}, "sites": [["Na", "1a", 0, 0, 0], ["Cr", "1a", 0.1381, 0, 0.5114], ["Sn", "1b", 0.6369, 0.5, 0.5016], ["S", "1a", 0.5267, 0, 0.7089], ["S", "1a", 0.7576, 0, 0.3013], ["S", "1b", 0.0517, 0.5, 0.7039], ["S", "1b", 0.2186, 0.5, 0.3151]]}}, "notes_on_the_results": {"notes": ["Through its 6 S, Na shares a face with 1 Cr, edges with 2 Na, 1 Cr and 2 Sn, and corners with 5 Cr and 4 Sn. Through its 6 S, Cr shares a face with 1 Na, edges with 1 Na, 2 Cr and 4 Sn, and corners with 5 Na. Through its 6 S, Sn shares edges with 2 Na, 4 Cr and 2 Sn, and corners with 4 Na.", "The formation energy is relative to bcc Na, antiferromagnetic bcc Cr, grey Sn and orthorhombic S₈.", "The crystal lies 7 meV per atom above another structure of this formula, one from our own calculations in space group P2/m. That structure has a formation energy of −0.960 eV per atom and 22.1 Å³ per atom, and is listed with 7 atoms in its primitive cell. On its own mesh of k-points, that structure's gap is 1.4 eV in r²SCAN (a full calculation may find another magnetic order, and a gap that differs by about 1 eV).", "Without a U, the gap in r²SCAN of a compound with moments on an open d shell can be several times too narrow."]}, "run_times": {"relaxation_and_ground_state": ["r²SCAN single point, 15 runs: from 10 s (7 atoms, 120 k-points, light settings) to 38 s (7 atoms, 240 k-points, spin-polarised) on 4 vCPUs (Intel Xeon), summing to 5.2 min.", "r²SCAN single point, 7 runs (spin-polarised): from 5 s (14 atoms, 64 k-points, light settings) to 20 s (28 atoms, 32 k-points, light settings) on 16 vCPUs, summing to 83 s.", "r²SCAN relaxation, 3 runs (spin-polarised): from 22 s (7 atoms, 120 k-points, 6 steps) to 50 s (28 atoms, 60 k-points, 4 steps) on 16 vCPUs (Intel Xeon), summing to 1.8 min.", "r²SCAN single point with band energies, 3 runs (14 atoms, 120 k-points, spin-polarised): from 16 s (bands at 93 k-points) to 35 s (bands at 52 k-points) on 16 vCPUs, summing to 82 s.", "r²SCAN single point with band energies (14 atoms, 18 k-points, bands at 12 k-points, spin-polarised): 26 s on 4 vCPUs (Intel Xeon).", "r²SCAN+SOC single point with band energies (14 atoms, 18 k-points, bands at 12 k-points): 22 s on 16 vCPUs (Intel Xeon).", "Together these used 1.7 vCPU-hours."]}}